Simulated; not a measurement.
{"fragment": "B2", "formula": "B2", "face": "TaSi₂(10-12)", "about": "Part of a survey of atoms and small clusters of C, B, Si and P, some with N or O, which a precursor or co-reactant might leave in the thermal atomic layer deposition of TaSi2 on itself. The slab was cut from the crystal at rev-vdW-DF2's lattice (a = 4.800, c = 6.586 Å), and is 7.6 Å thick, with its lowest 52% of atoms held and Si outermost. In rev-vdW-DF2 it had the lowest surface energy of 24 endings of 6 low-index faces that aren't polar, each in its smallest cell, at chemical potentials midway between those of the film's equilibria with its two neighbouring solids. In rev-vdW-DF2's tests of this slab with Cl, CO and an adatom, a finer k-mesh than the energies' moved an energy of adsorption by up to 0.009 eV (0.6%), a wider cell (where the site was the same) by 0.01 eV (0.7%), and more held layers by 0.06 eV (3.8%), where the percentages are of those energies' mean size.", "method": "Plane-wave PAW DFT. rev-vdW-DF2 made the structures and vibrations, from starts that learned potentials proposed, and r²SCAN+rVV10, optB88-vdW and RPBE are single points on those structures. optB88-vdW is close kin to rev-vdW-DF2, so their agreement shows little, and RPBE has no dispersion, so it binds large fragments too weakly. A star marks what is adsorbed. Each fragment is alone in its cell on a clean face, where a film that grows is crowded and rough. Energies are electronic, with no zero-point energy unless they say so. The slab is Ta27Si60, with its lowest 45 atoms held, in a cell of 1.53 nm² by 22.5 Å, with a dipole correction. Its k-mesh is 2×2 shifted for structures and 3×3 shifted for energies, which are extrapolated from a Gaussian smearing of 0.2 eV. Each energy had a search for lower electronic states. rev-vdW-DF2's also tested for a magnet, and the other methods have spin only where it found one. Free molecules and solids were relaxed in rev-vdW-DF2 too, in cells and meshes of their own, and each method has one cutoff for them and the slab. Atoms count as bonded within 1.22 times the sum of their covalent radii plus 0.1 Å, and hollows of different stacking aren't told apart. Wavenumbers are with the slab held still, so by the reduced mass the stretch of a bond to one of its atoms is too low, by up to about half where that atom is much the lighter.", "search": "The learned potential PET-MAD relaxed 40 starts, which were made by docking it at random sites. It then tried 16 changes to the lowest. Another learned potential relaxed 48 more starts. DFT relaxed 3 of the proposed structures.", "known_errors": ["Against 9 binding energies of H, O and small molecules on Ru, Rh and Ir, derived from measurements, the mean absolute error was 0.33 eV (29% of the mean size) in rev-vdW-DF2, 0.49 (43%) in r²SCAN+rVV10, 0.33 (29%) in optB88-vdW and 0.29 (25%) in RPBE. In rev-vdW-DF2, all of them were too strong. RPBE's error is mostly that of NH₃ and two alkanes, which it binds too weakly or not at all. In rev-vdW-DF2, 7 differences between them of over 0.2 eV (0.61 on average) were 25% off, and 100% had the right sign. So rev-vdW-DF2 missed our pass mark (0.2 eV and 25%, with differences under 50% off and 85% right in sign). Trends between faces are barely tested. No measured case had a halogen, a precursor or a large ligand, or was on Mo or a compound.", "No measured case had B, Si, P, a bare cluster or a C–C scission, and the error in an energy of formation grows with each atom.", "A random 75 early fragments were searched again, about three times as hard and from another seed. In rev-vdW-DF2 that found a state over 0.1 eV lower (3% of a mean formation energy) in 6 of them, by at most 0.8 eV. The larger ones among them had had about 50 to 65 starts on PET-MAD, where later ones have 112."], "formation_energy_eV": {"reaction": "2 BH3(g) → B2* + 3 H2(g)", "rev-vdW-DF2": -1.63, "r²SCAN+rVV10": -1.64, "optB88-vdW": -1.36, "RPBE": -1.17, "range": "0.47 eV, 32% of their mean size (0.28 eV without RPBE)", "signs": "agree"}, "formation_energy_per_atom_eV": {"rev-vdW-DF2": -0.82, "r²SCAN+rVV10": -0.82, "optB88-vdW": -0.68, "RPBE": -0.58}, "in_rev-vdW-DF2": {"bonded": "B to 2 Si and 2 Ta; B to 1 Si and 2 Ta", "bonds_to_the_slab_Å": {"B1–Si(s)": [2.09, 2.13], "B1–Ta(s)": [2.39, 2.49], "B2–Si(s)": [1.86], "B2–Ta(s)": [2.33, 2.36]}, "own_bonds_Å": {"B1–B2": 1.58}, "bader_charge_e": -1.99, "bader_charges_e": {"B1": -0.79, "B2": -1.2}, "work_function_eV": {"clean": 4.94, "with_it": 4.95}, "d_band_centre_of_the_bonded_atoms_when_clean_eV": 0.59, "largest_move_of_a_slab_atom_Å": 0.31, "wavenumbers_cm-1": "289 385 405 451 585 1109", "poses_and_their_eV_above_it_on_the_structures_mesh": [["B to 2 Si and 2 Ta; B to 1 Si and 2 Ta", 0.0], ["B to 1 Si and 2 Ta; B to 2 Si and 1 Ta", 0.19], ["B to 2 Si and 2 Ta; B to 3 Si and 1 Ta", 0.51]], "structure_Å": "B1 0.00 0.00 0.03; B2 -0.63 -1.43 0.29; Ta(s) -1.88 -0.56 -1.51; Ta(s) 1.14 -1.71 -1.20; Si(s) -0.92 1.82 -0.57; Si(s) 1.87 0.83 -0.37; Si(s) -1.34 -3.08 -0.22"}, "run_times": ["a search for a fragment's poses with the learned potential PET-MAD (89 atoms): 178 s on 16 vCPUs (AMD EPYC).", "relaxations with a learned potential, and not DFT (89 atoms): 7 s on one shared H100.", "rev-vdW-DF2 relaxation of a slab, 4 runs (87 to 89 atoms): 36 to 352 s each on 16 vCPUs (AMD EPYC, Intel Xeon).", "rev-vdW-DF2 single point on a slab, with a search for lower electronic states, 3 runs (87 to 89 atoms): 24 to 511 s each on 16 vCPUs (AMD EPYC, Intel Xeon).", "r²SCAN+rVV10 single point on a slab, with a search for lower electronic states, 2 runs (87 to 89 atoms): 109 to 139 s each on 16 vCPUs (AMD EPYC).", "optB88-vdW single point on a slab, with a search for lower electronic states, 2 runs (87 to 89 atoms): 45 to 77 s each on 16 vCPUs (AMD EPYC).", "RPBE single point on a slab, with a search for lower electronic states, 2 runs (87 to 89 atoms): 39 to 170 s each on 16 vCPUs (AMD EPYC, Intel Xeon).", "rev-vdW-DF2 force constants of an adsorbate by finite differences in the DFT code (89 atoms): 323 s on 16 vCPUs (Intel Xeon)."]}